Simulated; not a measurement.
{"formula": "Pb2Ti3O8", "space_group": "C2/m", "property": "point defect", "of": {"defect": "O vacancy", "site": ["O", "8j", 0.0905, 0.2273, 0.8908]}, "method": {"name": "HSE06 supercell at one k-point, with the atoms held where r²SCAN+rVV10 left them after a search in PBEsol, and corrected for its size", "program": "VASP 6.6.1, with our DFT code for the band gap and the permittivities, and pydefect 0.10.1 for the correction", "known_error": "Seven anion vacancies' levels were 0.5 eV from measured ones on average."}, "notes": ["In such a compound of Pb and Ti, HSE06's gap may be too wide as well as too narrow, and the levels' depths err with it.", "The remaining notes are on the crystal's structure and ground state.", "The gap in r²SCAN+rVV10 is typically 20 to 30% too narrow, by our tests."], "caution": "Some of these results are doubtful; see the notes after them.", "structure": {"cell": {"a": 12.214, "b": 5.999, "c": 5.133, "beta": 109.71}, "sites": [["Pb", "4i", 0.2933, 0, 0.8368], ["Ti", "2a", 0, 0, 0], ["Ti", "4h", 0, 0.2591, 0.5], ["O", "4i", 0.0874, 0, 0.3974], ["O", "4i", 0.4022, 0, 0.5365], ["O", "8j", 0.0905, 0.2273, 0.8908]], "relaxed_in": "r²SCAN+rVV10", "starting_structure": "a calculated one, made by putting other elements into a structure from the Materials Project or the Crystallography Open Database and relaxing it with the learned potential PET-OMat"}, "values": {"host_band_gap_eV": 2.81, "stable_charges": [2, 1, 0], "further_charges_may_be_stable": true, "transition_levels": [{"charges": "+2/+1", "above_valence_band_eV": 2.4, "below_conduction_band_eV": 0.41}, {"charges": "+1/0", "above_valence_band_eV": 2.71, "below_conduction_band_eV": 0.11}]}, "ground_state": {"method": "r²SCAN+rVV10", "program": "our DFT code", "energy_above_hull_meV_per_atom": 39, "magnetic_order": "none"}, "notes_on_the_results": {"notes": ["Charges from +2 to 0 were calculated, in a supercell of 65 atoms whose images lie 9.7 Å apart. There, at one mean-value k-point, away from Γ, VASP relaxed eight defect structures with PBEsol, and then, with r²SCAN+rVV10, the best at each charge that the defect held. A relaxation stops, often at its first step in the second functional, once it is predicted to gain under 4 meV more in the first or 8 meV in the second, and that gain is counted. One that runs out of steps may have up to 50 meV left. The size correction (after Kumagai and Oba) uses a static permittivity of 27 to 83 by axis. Of three sites it is on the one that is lowest at a charge of +2, by 0.56 and 0.57 eV in PBEsol. Its other charges were started only there, and on another site its levels may differ.", "VASP then ran HSE06 on three of the defect's structures and on the perfect cell, with the atoms held. Those are the states that were stable in r²SCAN or might become so, and the hybrid hasn't tested any other charge. The valence-band top is the perfect cell's highest level, moved by r²SCAN's step from its k-point to the true top, and the gap of 2.8 eV is HSE06's by our DFT code. These values leave out spin–orbit coupling, which narrows the ground state's gap by 0.06 eV.", "As the Fermi level rises through the gap, the defect's charge goes from +2 to +1, then 0. (+2/+1) lies 2.40 eV above the valence-band top and 0.41 eV below the conduction-band bottom. (+1/0) lies 2.71 eV above the valence-band top and 0.11 eV below the conduction-band bottom. No negative state was found to be stable in the gap.", "Counting from the valence-band top, the study from r²SCAN+rVV10's energies, in the same gap, has (+2/0) at 2.32 eV.", "At a charge of +2, its 2 nearest Ti (at first 1.95 Å away) move about 0.3 Å outwards, and its nearest Pb (at first 2.30 Å away) moves about 0.1 Å outwards. At a charge of +1, with one unpaired electron and 74% of the atoms' spin on one Ti, its 2 nearest Ti (at first 1.95 Å away) move about 0.3 Å outwards, and its nearest Pb (at first 2.30 Å away) moves about 0.05 Å outwards. At a charge of 0, its 2 nearest Ti (at first 1.95 Å away) move about 0.15 Å outwards, and its nearest Pb (at first 2.30 Å away) moves about 0.25 Å inwards.", "No run was made at a negative charge, since the search stops where PBEsol shows no level of the defect's own for more electrons, so such a state isn't ruled out."]}, "run_times": {"this_property": ["Our DFT code, r²SCAN single point, 2 runs (13 atoms): 8 s (60 k-points) and 14 s (240 k-points) on 4 vCPUs (Intel Xeon 6975P-C).", "Our DFT code, r²SCAN single point with band energies, 3 runs (13 atoms): from 10 s (60 k-points, bands at 10 k-points) to 32 s (60 k-points, bands at 116 k-points) on 4 vCPUs, summing to 56 s.", "Our DFT code, HSE06 single point (13 atoms, 60 k-points): 39 s on 16 vCPUs (AMD EPYC).", "Our DFT code, r²SCAN DFPT Γ-point phonons, permittivity and Born charges with their ground state (13 atoms, 84 k-points, further k-points of its own for the field's response): 1.9 min on 4 vCPUs (Intel Xeon Platinum 8488C).", "pydefect, finite-size charge corrections, 12 runs: 2 to 6 s each on 4 vCPUs, summing to 29 s.", "Its runs, timed or not, include those on the perfect crystal, and the semilocal search for the defect's structures."]}}